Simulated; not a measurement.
{"formula": "BaRuInGa2", "space_group": "P4/mmm", "property": "electric field gradients and quadrupole couplings", "method": {"name": "r²SCAN", "program": "dft", "known_error": "In our tests on 74 crystals, 83 quadrupole couplings of various elements lay typically 10% from the measured ones, and within 25% four times in five, though small ones can be far off."}, "notes": ["The gradients are for atoms at rest. Vzz is the tensor's principal value of largest size. A coupling is the size of eQVzz/h, for the isotope's tabulated quadrupole moment Q (Stone, IAEA, INDC(NDS)-0833, 2021).", "Spin–orbit coupling is left out, which can move the gradients at and beside In. In our tests it moved some heavy elements' by next to nothing, and Bi's in Bi₂Se₃ by over half."], "caution": "Some of these results are doubtful; see the notes after them.", "structure": {"cell": {"a": 4.861, "c": 5.147}, "sites": [["Ba", "1a", 0, 0, 0], ["Ru", "1d", 0.5, 0.5, 0.5], ["In", "1c", 0.5, 0.5, 0], ["Ga", "2e", 0, 0.5, 0.5]], "relaxed_in": "r²SCAN", "starting_structure": "a calculated one from the Alexandria database"}, "values": {"sites": {"Ba": {"Vzz_1e21_V_per_m2": -0.12, "asymmetry": 0.0, "isotope": "137Ba", "quadrupole_coupling_size_MHz": 0.704, "highest_NQR_line_MHz": 0.352}, "Ru": {"Vzz_1e21_V_per_m2": 0.41, "asymmetry": 0.0, "isotope": "101Ru", "quadrupole_coupling_size_MHz": 4.54, "highest_NQR_line_MHz": 1.36}, "In": {"Vzz_1e21_V_per_m2": -32.4, "asymmetry": 0.0, "isotope": "115In", "quadrupole_coupling_size_MHz": 606, "highest_NQR_line_MHz": 101}, "Ga": {"Vzz_1e21_V_per_m2": -20.1, "asymmetry": 0.07, "Vzz_axis": "at right angles to c (towards a neighbouring Ru)", "isotope": "69Ga", "quadrupole_coupling_size_MHz": 83.2, "highest_NQR_line_MHz": 41.6}}}, "ground_state": {"method": "r²SCAN", "program": "dft", "energy_above_hull_meV_per_atom": 65, "magnetic_order": "none"}, "notes_on_the_results": {"notes": ["Among the atoms of Ga, Vzz lies along 2 different directions.", "By Löwdin's projections, Ga's p orbital along the axis of Vzz holds 0.83 electrons, and the two across it 0.53 each on average. These counts move charge from anions to cations, so they compare only between sites with like neighbours, and to about 0.03 electron. In our tests such counts followed large changes of a gradient, but not always those of about 10%.", "At Ba, Ru and In, a coarser mesh of k-points may change the gradient by up to a quarter, or by 0.04 × 10²¹ V/m² where it is small."]}, "run_times": {"this_property": ["r²SCAN single point with electric field gradients, 2 runs (5 atoms): 20 s (1,568 k-points) and 31 s (3,168 k-points) on 4 vCPUs (AMD EPYC).", "r²SCAN single point (5 atoms, 686 k-points): 13 s on 4 vCPUs (AMD EPYC).", "Together these used 4.3 vCPU-minutes."]}}